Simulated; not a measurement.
{"material": "amorphous Ge₂₉Sb₁₂Se₃₇S₂₂", "family": "infrared chalcogenide glasses", "design": {"base": "Se", "second": "Ge", "second_percent": 29, "third": "S", "third_percent": 22, "fourth": "Sb", "fourth_percent": 12}, "nominal_atomic_percent": {"Ge": 29.0, "S": 22.0, "Sb": 12.0, "Se": 37.0}, "method": "One cell of this glass, which learned potentials quenched from the melt and DFT then relaxed. One cell's values scatter about the glass's. The melts were cooled under a load, which was chosen to bring six trial glasses near their measured densities. So fast a quench leaves more disorder than a real glass has, and the composition may really crystallise or unmix. VASP then calculated the cells in r²SCAN+rVV10 at one k-point, without spin. A learned potential proposes how the ions follow a strain or a field, and directions in which it slides are pinned. That can leave one cell's modulus a fifth too high. The moduli are Voigt's averages, an upper bound. Neighbours are counted within 0.4 Å of the sum of their covalent radii but not across four-membered rings, and their means are over the atoms. The mean bond length averages each kind of bond's median. The formation energy is from the elements' crystals and molecules, with no correction. The electrons' responses are plain r²SCAN's. The spectrum is of independent electrons on a finer mesh, with the empty bands raised by HSE06's shift. Tauc's line is fitted where α is 100,000 to 400,000 per cm. The index is at 1550 nm, from that spectrum alone. The index leaves out the defects' absorption, below the Tauc gap or under 0.25 eV in r²SCAN. A nearly gapless cell's index can be a fifth from the others'.", "check_against_measurements": {"summary": "Against measurements on chalcogenide films and glasses, this method's mean error, and its root-mean-square error in a change, were: density 3% low and 4% (32 cases, and 1 with no value); Young's modulus 14% low and 20% (32 cases); index 7% high and 11% (18 cases); dielectric constant κ 4% high and 24% (8 cases, and 2 with no value); Tauc gap 22% low and 29% (27 cases). Over amorphous materials of all sorts, they were 1% high and 2% for 50 bond lengths, and 1% high and 13% for 53 coordination numbers. Between like materials the Tauc gap did no better than predicting no change. There were too few cases to judge dielectric constant κ. No formation energy or thermal conductivity was compared.", "properties": {"density": {"bar": "met", "least_change_taken_as_resolved": "10%"}, "Young's modulus": {"bar": "missed, with an error in a change of 20%, against a bar of 13% and 44% for predicting no change", "least_change_taken_as_resolved": "22%"}, "refractive index": {"bar": "missed, with an error in a change of 11%, against a bar of 3.5% and 22% for predicting no change", "least_change_taken_as_resolved": "13%"}, "mean bond length": {"bar": "missed, with an error in a change of 2.7% among films, against a bar of 2% and 22% for predicting no change", "least_change_taken_as_resolved": "4%"}, "mean coordination number": {"bar": "missed, with an error in a change of 13% (15% among films), against a bar of 10% and 69% for predicting no change", "least_change_taken_as_resolved": "17%"}}, "failed": {"Tauc gap, between like materials": "an error in a change of 29%, against a bar of 9% and 24% for predicting no change"}}, "atoms_in_the_cell": {"Ge": 29, "S": 22, "Sb": 12, "Se": 37}, "density_g_per_cm3": 4.345, "youngs_modulus_gpa": 24.207, "mean_coordination": 2.72, "mean_bond_length_angstrom": 2.428, "formation_energy_ev_per_atom": -0.198, "bulk_modulus_gpa": 18.779, "shear_modulus_gpa": 9.418, "failures": [], "structure_from_the_learned_potential": {"cubic_cell_side_angstrom": 13.94, "positions_angstrom": {"Ge": [[8.282, 1.432, 9.429], [5.73, 9.461, 11.014], [9.133, 5.151, 0.477], [2.903, 9.17, 0.073], [12.115, 6.56, 12.858], [4.079, 2.134, 5.025], [3.191, 8.113, 3.765], [8.422, 12.244, 2.259], [11.885, 10.146, 11.999], [12.666, 11.203, 1.464], [2.858, 6.194, 2.096], [8.898, 3.657, 4.231], [2.375, 4.882, 10.117], [1.326, 10.809, 12.83], [5.764, 7.818, 6.624], [2.414, 1.981, 12.124], [9.41, 2.84, 7.709], [5.82, 4.465, 2.633], [9.959, 2.442, 1.08], [0.106, 5.947, 6.122], [8.952, 8.537, 13.156], [5.146, 0.83, 12.345], [2.177, 8.304, 7.148], [4.656, 7.745, 9.588], [0.09, 4.193, 2.764], [9.074, 9.832, 5.628], [13.844, 12.168, 9.579], [12.038, 3.148, 5.413], [9.827, 13.871, 12.423]], "S": [[13.805, 9.179, 12.498], [11.401, 0.6, 0.393], [5.651, 2.517, 1.74], [6.808, 11.953, 7.962], [2.8, 7.199, 10.579], [3.858, 1.318, 10.521], [1.727, 11.772, 10.849], [4.986, 6.12, 1.398], [7.919, 5.293, 2.938], [8.291, 1.345, 13.729], [6.221, 13.352, 2.044], [10.827, 4.761, 4.485], [11.869, 11.926, 10.644], [13.309, 9.272, 2.334], [5.39, 7.84, 4.454], [2.268, 4.043, 2.348], [10.977, 1.614, 6.557], [4.245, 9.2, 7.737], [10.25, 8.867, 4.053], [13.545, 3.927, 6.892], [13.909, 10.959, 7.724], [1.863, 9.277, 5.157]], "Sb": [[1.404, 0.108, 6.496], [4.743, 12.764, 4.008], [6.786, 12.677, 11.945], [0.163, 8.706, 8.856], [12.326, 3.832, 9.834], [8.7, 5.612, 10.549], [6.423, 3.02, 13.267], [5.24, 13.859, 7.967], [8.595, 13.017, 6.706], [13.646, 1.633, 0.424], [12.395, 10.079, 4.493], [5.595, 11.412, 0.378]], "Se": [[10.877, 8.155, 11.177], [9.188, 1.549, 3.289], [0.071, 1.563, 11.798], [1.672, 7.134, 0.276], [3.302, 12.36, 7.085], [2.972, 0.713, 3.482], [7.194, 3.491, 10.355], [10.474, 4.942, 8.276], [0.149, 0.449, 8.791], [3.252, 0.515, 13.809], [2.856, 2.237, 7.041], [10.624, 6.974, 0.974], [7.656, 11.528, 4.623], [10.409, 11.163, 7.069], [5.613, 6.017, 8.206], [12.848, 4.127, 0.727], [4.759, 4.389, 4.77], [7.459, 10.062, 1.507], [13.668, 6.301, 3.797], [7.693, 3.659, 6.249], [10.465, 1.204, 10.472], [4.738, 11.589, 10.713], [5.122, 8.668, 13.21], [13.487, 2.122, 3.843], [11.88, 12.392, 3.339], [0.578, 12.37, 0.517], [6.059, 0.71, 5.399], [10.696, 4.535, 11.976], [12.62, 7.642, 6.99], [13.916, 5.805, 10.257], [8.012, 8.313, 7.107], [10.792, 10.926, 0.011], [2.389, 5.984, 6.752], [8.0, 9.672, 10.91], [3.324, 10.013, 2.283], [7.52, 6.425, 12.909], [2.817, 4.235, 12.541]]}}, "structure_relaxed_by_dft": {"cubic_cell_side_angstrom": 14.009, "positions_angstrom": {"Ge": [[8.327, 1.493, 9.461], [5.73, 9.521, 11.102], [8.907, 5.12, 0.432], [2.917, 9.237, 0.157], [12.086, 6.533, 13.023], [4.03, 2.018, 4.992], [3.122, 8.364, 3.747], [8.439, 12.349, 2.281], [11.965, 10.14, 12.114], [12.737, 11.267, 1.417], [2.853, 5.948, 2.357], [8.992, 3.648, 4.235], [2.31, 4.956, 10.123], [1.331, 10.761, 12.913], [5.885, 7.931, 6.647], [2.431, 2.044, 12.196], [9.484, 2.882, 7.734], [5.832, 4.439, 2.621], [9.936, 2.412, 0.981], [0.198, 6.024, 6.092], [8.915, 8.616, 13.061], [5.155, 0.821, 12.36], [2.259, 8.581, 7.094], [4.676, 7.813, 9.656], [0.176, 4.027, 2.761], [9.199, 9.888, 5.648], [13.923, 12.212, 9.73], [12.156, 3.206, 5.479], [9.855, 13.919, 12.468]], "S": [[13.856, 9.123, 12.609], [11.401, 0.601, 0.316], [5.742, 2.449, 1.758], [6.882, 12.101, 8.067], [2.809, 7.262, 10.644], [3.823, 1.319, 10.552], [1.761, 11.593, 10.863], [5.0, 6.029, 1.376], [7.94, 5.256, 2.99], [8.234, 1.201, 13.773], [6.195, 13.356, 2.14], [10.905, 4.798, 4.551], [11.967, 11.983, 10.824], [13.459, 9.381, 2.357], [5.441, 7.99, 4.54], [2.122, 3.624, 1.884], [11.104, 1.666, 6.656], [4.349, 9.288, 7.835], [10.383, 8.969, 4.049], [13.678, 4.037, 6.937], [13.918, 11.088, 7.809], [2.057, 9.798, 5.264]], "Sb": [[1.395, 13.99, 6.648], [4.699, 12.635, 4.052], [6.909, 12.752, 12.006], [0.243, 8.811, 8.845], [12.351, 3.908, 9.92], [8.73, 5.689, 10.551], [6.446, 3.003, 13.386], [5.268, 0.002, 7.988], [8.654, 13.092, 6.707], [13.658, 1.687, 0.49], [12.52, 10.228, 4.492], [5.645, 11.483, 0.367]], "Se": [[10.888, 8.198, 11.253], [9.346, 1.551, 3.278], [0.06, 1.704, 11.929], [1.8, 7.206, 0.408], [3.371, 12.4, 7.228], [2.936, 0.512, 3.527], [7.254, 3.53, 10.396], [10.533, 4.991, 8.321], [0.222, 0.431, 8.989], [3.273, 0.548, 13.852], [2.833, 2.173, 7.027], [10.483, 6.878, 0.956], [7.741, 11.582, 4.694], [10.505, 11.267, 7.087], [5.74, 6.144, 8.292], [12.625, 4.039, 0.953], [4.63, 4.285, 4.707], [7.539, 10.147, 1.517], [13.844, 6.201, 3.756], [7.737, 3.606, 6.236], [10.512, 1.206, 10.501], [4.799, 11.694, 10.834], [5.155, 8.761, 13.335], [13.591, 2.062, 3.994], [11.96, 12.5, 3.277], [0.481, 12.471, 0.333], [6.024, 0.632, 5.41], [10.7, 4.555, 12.036], [12.795, 7.743, 6.942], [13.907, 5.908, 10.384], [8.14, 8.404, 7.168], [10.806, 10.819, 0.067], [2.483, 6.243, 6.67], [8.007, 9.699, 10.84], [3.394, 10.377, 2.247], [7.462, 6.517, 12.786], [2.892, 4.319, 12.509]]}}, "run_times": ["melt and quench on a learned NEP in LAMMPS, and an anneal on PET-MAD-S 1.6, 6 runs (100 atoms): 859 to 1,328 s each on 4 vCPUs (AMD EPYC).", "r²SCAN+rVV10 relaxation in VASP, 6 runs (100 atoms): 826 to 1,660 s each on 16 vCPUs (AMD EPYC, Intel Xeon).", "r²SCAN response to a field in VASP, 4 runs (100 atoms): 1,009 to 3,182 s each on 16 vCPUs (AMD EPYC, Intel Xeon).", "r²SCAN+rVV10 force constants in VASP, 4 runs (100 atoms): 381 to 852 s each on 16 vCPUs (AMD EPYC, Intel Xeon).", "r²SCAN+rVV10 elastic constants in VASP, 6 runs (100 atoms): 584 to 1,120 s each on 16 vCPUs (AMD EPYC, Intel Xeon).", "HSE06 levels in VASP, 4 runs (100 atoms): 148 to 245 s each on 16 vCPUs (AMD EPYC, Intel Xeon).", "r²SCAN optical spectrum in VASP, 4 runs (100 atoms): 430 to 660 s each on 16 vCPUs (AMD EPYC, Intel Xeon)."]}